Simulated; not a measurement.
{"formula": "Cu2GaAlSe2S2", "space_group": "C2", "property": "point defect", "of": {"defect": "N on Se's site"}, "method": {"name": "r²SCAN supercell at one k-point, searched from several starting structures in PBEsol, corrected for its size, and set against HSE06's band edges", "program": "VASP 6.6.1, with our DFT code for the band edges and the permittivity, and pydefect 0.10.1 for the correction", "known_error": "Twenty-four acceptors' levels were 0.26 eV from measured ones on average, and mostly too deep, and localised holes were up to 0.8 eV too deep; formation energies were 0.5 eV off for Schottky and Frenkel pairs, nearly all in halides, and a like calculation of neutral oxygen vacancies was 0.8 eV off."}, "notes": ["Charges from +1 to −1 were calculated, in a supercell of 48 atoms whose images lie 10.2 Å apart. There, at one mean-value k-point, away from Γ, VASP relaxed eight defect structures with PBEsol, and then, with r²SCAN, the best at each charge that the defect held. A relaxation stops, often at its first step in the second functional, once it is predicted to gain under 4 meV more in the first or 8 meV in the second, and that gain is counted. One that runs out of steps may have up to 50 meV left. The size correction (after Kumagai and Oba) uses a static permittivity of 9.2 to 9.9 by axis.", "N₂ is taken as no richer than at 1000 K and 1 bar, and all else is at 0 K.", "Only the nearest neighbours are listed, so longer bonds may be left out.", "The remaining notes are on the crystal's structure and ground state.", "r²SCAN puts Cu's and Ag's filled d levels too high, so such a compound's gap is typically 0.6 to 1.1 eV too narrow, and can close."], "caution": "Some of these results are doubtful; see the notes after them.", "structure": {"cell": {"a": 7.705, "b": 10.788, "c": 5.462, "beta": 135.1}, "sites": [["Cu", "2a", 0, 0, 0], ["Cu", "2b", 0, 0.2795, 0.5], ["Ga", "2a", 0, 0.5131, 0], ["Al", "2b", 0, 0.7711, 0.5], ["Se", "4c", 0.2442, 0.1417, 0.9971], ["S", "4c", 0.249, 0.8897, 0.5072]], "relaxed_in": "r²SCAN", "starting_structure": "a calculated one from the Materials Project"}, "values": {"host_band_gap_eV": 2.17, "stable_charges": [0, -1], "further_charges_may_be_stable": true, "transition_levels": [{"charges": "0/-1", "above_valence_band_eV": 0.45, "below_conduction_band_eV": 1.72, "kind": "hole localised at the defect"}], "formation_energy_with_fermi_level_at_valence_band_top_eV": {"0": 2.38, "-1": 2.84}, "formation_energy_with_fermi_level_in_mid_gap_eV": 1.75, "growth_for_these_energies": {"favours_the_defect": "most", "chemical_potentials_from_elements_at_0_K_eV": {"N": -1.03, "Se": -0.55}, "in_equilibrium_with": ["the phases into which the crystal would decompose, in its place", "elemental Cu", "N₂ gas at 1000 K and 1 bar", "solid CuAlS₂ from the Materials Project", "solid CuGaSe₂ from the Materials Project", "solid AlN from the Materials Project", "solid CuGaS₂ from the Materials Project"]}, "unpaired_electrons": {"0": 1, "-1": 0}, "capture_of_a_carrier": {"charge_before": 0, "captures": "electron", "zero_phonon_line_eV": 1.72, "relaxation_energy_eV": 0.13, "mean_phonon_energy_meV": null, "huang_rhys_factor": null, "classical_barrier_to_nonradiative_capture_eV": null, "emission_peak_if_radiative_eV": 1.59, "emission_width_at_300_K_eV": 0.19}}, "ground_state": {"method": "r²SCAN", "program": "our DFT code", "energy_above_hull_meV_per_atom": 30, "magnetic_order": "none"}, "notes_on_the_results": {"notes": ["Aligned by the mean electrostatic potential, HSE06's valence-band top lies 0.70 eV below r²SCAN's, and its conduction-band bottom 0.13 eV above r²SCAN's, whose gap is 1.34 eV with the supercell's settings. Unless it is said below, a deep level stays put while those edges move, so its depth changes by that edge's shift.", "At the level (0/−1) the hole is localised on a pair of Cu that were 3.08 Å apart. Its energy is taken from the orbital that it empties, in the distorted cell with that orbital filled, since r²SCAN would spread it out, and moves with the valence-band top from r²SCAN to HSE06. It isn't known whether the defect can turn positive, since no starting structure put a second hole into the first one's distortion.", "At a charge of −1, it has 1 Al at 1.83 Å, 1 Ga at 1.89 Å and 2 Cu at 1.99 Å, where Se had 1 Al at 2.39 Å, 1 Ga at 2.40 Å and 2 Cu at 2.43 Å, and lies 0.3 Å off the site. At a charge of 0 the defect has the localised hole. It is shared by two Cu, which close from 3.08 to 2.92 Å and hold 35% and 33% of its orbital.", "These energies put the crystal 30 meV per atom above its competing phases of other formulas, which is within the functional's error, so it is taken as level with them, which narrows the chemical potentials' range or fixes them.", "At a charge of 0 the defect can capture an electron from the conduction-band bottom, which frees 1.72 eV. The atoms then move, by 1.9 amu^½ Å in mass-weighted distance, and give 0.13 eV to phonons, so the emission peaks at 1.59 eV. Of that relaxation, 0.06 eV is the correction for the cell's size, mostly for the ions' polarisation beyond it. The motion and its forces are only those within the cell. They relax too little within the cell for the phonons' energy to be told from noise, but by a classical estimate the band is 0.19 eV wide at half its height at 300 K. As it came, that energy is 40 meV, for a Huang–Rhys factor of 3.3, which is only for information. The two states' parabolas cross 4.8 eV up, which is the classical barrier to capture without light. Any error in HSE06's gap passes into these energies. With so little relaxation the barrier can't be told from noise either. In our tests in GaN, this method's emission peaks were 0.15 to 0.9 eV too low."]}, "run_times": {"this_property": ["Our DFT code, r²SCAN single point (8 atoms, 75 k-points): 11 s on 4 vCPUs (Intel Xeon 6975P-C).", "Our DFT code, HSE06 single point with band energies (8 atoms, 112 k-points, bands at 3 k-points): 2.0 min on 16 vCPUs (AMD EPYC).", "Our DFT code, r²SCAN single point with band energies (8 atoms, 128 k-points, bands at 4 k-points): 14 s on 4 vCPUs (AMD EPYC).", "Our DFT code, r²SCAN DFPT Γ-point phonons, permittivity and Born charges with their ground state (8 atoms, 128 k-points, further k-points of its own for the field's response): 93 s on 16 vCPUs (AMD EPYC).", "pydefect, finite-size charge corrections, 11 runs: 2 to 3 s each on 4 vCPUs (AMD EPYC), summing to 31 s.", "Its runs, timed or not, include those on the perfect crystal, and any on an element, but not those behind its hull of competing phases."]}}